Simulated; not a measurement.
{"formula": "CaFe4Sb12", "space_group": "Im-3", "property": "relaxed structure and ground state", "method": {"name": "vdW-DF3-opt2", "program": "VASP 6.6.1", "in_general": "The crystal is relaxed with density functional theory in VASP, a plane-wave PAW code, using vdW-DF3-opt2, a nonlocal van der Waals functional, with spin. DFT starts from a learned potential's guess (PET-MAD or PET-OMat) where that lies near the starting structure, and from the starting structure too where the guess goes far. A few collinear magnetic orders are tried wherever a moment survives, and the relaxation keeps the starting symmetry unless such an order lowers it. All this is at 0 K, for perfectly ordered crystals, without zero-point energy, spin–orbit coupling or a Hubbard U. VASP gives the energies, forces and stresses, and our own optimiser moves the atoms and the cell, with the stress corrected for the finite cutoff.", "caveats": ["This functional's exchange is a GGA's, which makes a magnetic insulator's gap far too narrow, or closes it. In our test rev-vdW-DF2 gave NiCl₂ 1.0 eV, where HSE06 gave 4.2."]}, "notes": ["This functional's exchange is a GGA's, which makes a magnetic insulator's gap far too narrow, or closes it. In our test rev-vdW-DF2 gave NiCl₂ 1.0 eV, where HSE06 gave 4.2."], "structure": {"cell": {"a": 9.148}, "sites": [["Ca", "2a", 0, 0, 0], ["Fe", "8c", 0.25, 0.25, 0.25], ["Sb", "24g", 0, 0.1615, 0.3341]], "relaxed_in": "vdW-DF3-opt2", "starting_structure": "a calculated one from the Materials Project", "before_relaxation": {"space_group": "Im-3", "cell": {"a": 9.159}, "sites": [["Ca", "2a", 0, 0, 0], ["Fe", "8c", 0.25, 0.25, 0.25], ["Sb", "24g", 0, 0.1606, 0.3349]]}}, "values": {"volume_Å3_per_atom": 22.52, "density_g_per_cm3": 7.48, "formation_energy_eV_per_atom": -0.166, "band_gap_eV": 0.0, "magnetic_order": "ferromagnetic", "net_spin_moment_μB_per_formula_unit": 1.95, "largest_atomic_spin_moment_μB": 0.56}, "notes_on_the_results": {"notes": ["Relaxed CaFe₄Sb₁₂: space group Im-3, 17 atoms in the primitive cell, 22.52 Å³ per atom, 7.48 g/cm³", "Neighbours: Ca has 12 Sb at 3.39 Å [distorted icosahedron]. Fe has 6 Sb at 2.54 Å [octahedron, angles 85 to 95°]. Sb has 2 Fe at 2.54 Å (128° apart), 2 Sb at 2.96 and 3.04 Å and 1 Ca at 3.39 Å. The shortest Ca–Fe distance is 3.96 Å.", "Formation energy: −0.166 eV per atom, from fcc Ca (space group Fm-3m), ferromagnetic bcc Fe (space group Im-3m) and rhombohedral Sb (space group R-3m).", "Magnetism: ferromagnetic, with a net moment of 1.95 μB per formula unit (μ₀M = 0.059 T). The moments within atomic spheres, whose radii are about 0.4 of each atom's shortest bond and so grow with it, are Ca −0.04, Fe 0.56 μB.", "This is the lowest state found from ten collinear starts. On the structure relaxed from parallel spins, rougher runs with fewer k-points give the states these energies in meV per Fe, by the share of Fe–Fe pairs that are opposed: parallel, 0; 1/3 at 4.57 Å and 2/3 at 6.47 Å, +8.2; all at 4.57 Å and none at 6.47 Å, +14.2; 1/3 at 4.57 Å and half at 6.47 Å, +16.2. With each relaxed and with the full k-points, the best other state lies 8.9 meV per Fe higher. The list leaves out further states, from +17.6 up.", "Band gap (vdW-DF3-opt2): none, so it is a metal. The density of states at the Fermi level, averaged over about 0.1 eV, is 0.83 per eV per atom. Its spin polarisation is 98%, in favour of the minority spin. It isn't a half-metal: the majority spin has a gap of 0.28 eV, but the Fermi level lies 0.21 eV below it."]}, "run_times": {"this_calculation": ["VASP, vdW-DF3-opt2 single point, 15 runs: from 1.8 min (17 atoms, 3×3×3 k-mesh, spin-polarised, light settings) to 48 min (34 atoms, 54 k-points, spin-polarised) on 32 vCPUs, summing to 4.1 h.", "The learned potential PET-OMat, finite-difference Hessian to precondition DFT's relaxation, 4 runs: from 9 s (17 atoms) to 14 s (34 atoms) on 4 vCPUs (AMD EPYC), summing to 47 s.", "VASP, vdW-DF3-opt2 relaxation, 4 runs (spin-polarised): from 9.8 min (17 atoms, 4×4×4 k-mesh, 4 steps) to 3.6 h (34 atoms, 32 k-points, 7 steps) on 32 vCPUs, summing to 8.2 h.", "VASP, vdW-DF3-opt2 single point with band energies (17 atoms, 108 k-points, bands at 34 k-points, spin-polarised): 15 min on 32 vCPUs (Intel Xeon).", "Together these used 402 vCPU-hours."]}}